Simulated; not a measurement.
{"formula": "VMo3Ga2C2", "space_group": "P3m1", "property": "orbital make-up of the electronic states", "method": {"name": "r²SCAN, with Löwdin's projections of the states", "program": "our DFT code", "known_error": "In our tests on 61 crystals, our DFT code and VASP agreed within 0.05 eV on a centre and 1 point on a share nine times in ten, but another choice of orbitals often changes a share by 10 to 60% of itself, and typically moves a centre by 0.1 eV, or by 0.3 for an early metal's d and 0.7 for a metal's p."}, "notes": ["Our DFT code projects the states on free atoms' orbitals, made orthogonal by Löwdin's method, and our own script averages over energy, so counts and shares are approximate.", "A shell's centre is the mean energy of the middle 80% of its filled states, over all its element's atoms, and its marks are the means around their 10% and 90% points. Its count includes its share of the bonds, so a formally empty shell has one too.", "Energies are from the Fermi level, and states are counted down to −17 eV. A shell may have gaps between its marks, so its centre is a mean and needn't be a level. Weight in a distant band can pull a mark far out, and the centre too.", "Densities of states are of both spins, and are converged to about 5%, except beside narrow peaks and in dips. Those at the Fermi level are averaged over about 0.1 eV, so beside a steep edge they take in its tail.", "The rest of the states lies in shells that aren't named, such as most elements' outer s, or in no orbital, as between the atoms. Most metals' empty p shells aren't projected on, so their neighbours' counts and shares take in part of that weight."], "caution": "The crystal's structure or ground state is in some doubt; see the notes after the results.", "structure": {"cell": {"a": 3.02, "c": 13.03}, "sites": [["V", "1a", 0, 0, 0], ["Mo", "1a", 0, 0, 0.3196], ["Mo", "1b", "1/3", "2/3", 0.5025], ["Mo", "1b", "1/3", "2/3", 0.8284], ["Ga", "1a", 0, 0, 0.665], ["Ga", "1b", "1/3", "2/3", 0.1574], ["C", "1c", "2/3", "1/3", 0.411], ["C", "1c", "2/3", "1/3", 0.9207]], "relaxed_in": "r²SCAN", "starting_structure": "a calculated one from the Open Quantum Materials Database"}, "values": {"filled_shells": {"V 3d": {"electrons_per_atom": 3.9, "centre_eV": -2.71, "lower_mark_eV": -6.6, "upper_mark_eV": -0.4}, "Mo 4d": {"electrons_per_atom": 5.2, "centre_eV": -3.56, "lower_mark_eV": -8.0, "upper_mark_eV": -0.6}, "Ga 4s": {"electrons_per_atom": 1.1, "centre_eV": -6.89, "lower_mark_eV": -9.6, "upper_mark_eV": -3.7}, "Ga 4p": {"electrons_per_atom": 2.1, "centre_eV": -3.68, "lower_mark_eV": -8.1, "upper_mark_eV": -1.5}, "C 2p": {"electrons_per_atom": 3.1, "centre_eV": -5.5, "lower_mark_eV": -6.9, "upper_mark_eV": -3.6}}, "states_at_the_fermi_level_per_eV_per_atom": 0.53, "mean_states_per_eV_per_atom_in_ranges_from_the_fermi_level": {"−1.5 to 0 eV": 0.44, "−0.3 to 0 eV": 0.51, "0 to 0.3 eV": 0.63, "0 to 1.5 eV": 0.79}, "shares_at_the_fermi_level_percent": {"Mo 4d": 56, "V 3d": 25, "Ga 4p": 7, "C 2p": 5, "Ga 4s": 4, "the rest": 2}, "states_at_the_fermi_level_per_eV_per_atom_of_its_element": {"V 3d": 1.07, "Mo 4d": 0.79, "Ga 4s": 0.083, "Ga 4p": 0.16, "C 2p": 0.1}}, "ground_state": {"method": "r²SCAN", "program": "our DFT code", "energy_above_hull_meV_per_atom": 42, "magnetic_order": "ferromagnetic", "kind_of_order_is_decided_in_this_method": false}, "notes_on_the_results": {"notes": ["Within 1.5 eV of the Fermi level the density of states, per eV and atom and averaged over about 0.1 eV, is highest (1.09) at +1.00 eV. Within 1.5 eV of the Fermi level it is lowest (0.28) at the lower end of that range.", "The remaining notes are on the crystal's structure and ground state.", "The magnetic order is undecided, since the lowest states are too close to rank with confidence. DFT often gives a metal weak moments that the real one lacks, so this one's may not be real."]}, "run_times": {"this_property": ["Our DFT code, r²SCAN single point with density of states, 2 runs (8 atoms, 3,125-point k-mesh for the density of states, spin-polarised): 41 s (588 k-points) and 79 s (1,600 k-points) on 16 vCPUs (AMD EPYC)."]}}